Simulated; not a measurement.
{"formula": "LaB2C2", "space_group": "P4/mbm", "property": "electric field gradients and quadrupole couplings", "method": {"name": "r²SCAN", "program": "dft", "known_error": "In our tests on 74 crystals, 83 quadrupole couplings of various elements lay typically 10% from the measured ones, and within 25% four times in five, though small ones can be far off."}, "notes": ["The gradients are for atoms at rest. Vzz is the tensor's principal value of largest size. A coupling is the size of eQVzz/h, for the isotope's tabulated quadrupole moment Q (Stone, IAEA, INDC(NDS)-0833, 2021)."], "caution": "Some of these results are doubtful; see the notes after them.", "values": {"sites": {"La": {"Vzz_1e21_V_per_m2": -6.56, "asymmetry": 0.0, "isotope": "139La", "quadrupole_coupling_size_MHz": 32.7, "highest_NQR_line_MHz": 7.0}, "B": {"Vzz_1e21_V_per_m2": 1.56, "asymmetry": 0.22, "Vzz_axis": "along c", "isotope": "11B", "quadrupole_coupling_size_MHz": 1.53, "highest_NQR_line_MHz": 0.77}, "C": {"Vzz_1e21_V_per_m2": 2.07, "asymmetry": 0.08}}}, "structure": {"cell": {"a": 5.389, "c": 4.004}, "sites": [["La", "2a", 0, 0, 0], ["B", "4h", 0.1378, 0.6378, 0.5], ["C", "4h", 0.339, 0.839, 0.5]], "relaxed_in": "r²SCAN", "starting_structure": "a measured one from the Crystallography Open Database"}, "ground_state": {"method": "r²SCAN", "program": "dft", "energy_above_hull_meV_per_atom": 0, "magnetic_order": "none"}, "notes_on_the_results": {"notes": ["By Löwdin's projections, B's p orbital along the axis of Vzz holds 0.74 electrons, and the two across it 0.80 each on average. These counts move charge from anions to cations, so they compare only between sites with like neighbours, and to about 0.03 electron. So small an imbalance says little about the gradient.", "At La and C, a coarser mesh of k-points may change the gradient by up to a quarter, or by 0.04 × 10²¹ V/m² where it is small."]}, "run_times": {"this_property": ["r²SCAN single point with electric field gradients (10 atoms, 3,380 k-points): 9 s on 16 vCPUs (Intel Xeon).", "r²SCAN single point with electric field gradients (10 atoms, 1,568 k-points): 11 s on 4 vCPUs (AMD EPYC).", "r²SCAN single point (10 atoms, 768 k-points): 8 s on 4 vCPUs (AMD EPYC).", "Together these used 3.7 vCPU-minutes."]}}